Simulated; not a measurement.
{"formula": "Fe3Rh12Al", "space_group": "P4/mmm", "property": "Bader charges", "method": {"name": "r²SCAN, with Bader's analysis of the density", "program": "our DFT code", "known_error": "In our tests on over 100 crystals, our DFT code's and VASP's mean charges of an element differed by 0.01 e in the median, and by about 0.3 e at most, in perchlorates, where our DFT code's match a calculation with all the electrons."}, "notes": ["Sites are numbered by element in the order of the structure's list, and are given only where an element's atoms differ by 0.05 e or more.", "A Bader charge is not an oxidation state: in a salt it's usually smaller, and in an alloy it also counts how the atoms share the space.", "Our own script averages the atoms' charges, and gives any maximum of the density on a bond between two like atoms of a non-metal or metalloid to those atoms.", "Electrons between the atoms, as in an electride, count as an atom's unless the density has a maximum there.", "The remaining notes are on the crystal's structure and ground state.", "r²SCAN puts the magnetic metals Cr, Fe and Co too low in energy beside many of their compounds, so one that has been made can seem unstable, most of all where that element is among its competing phases.", "r²SCAN can give a metal moments that are too large, or that the real one lacks, and can choose the wrong order."], "caution": "The crystal's structure or ground state is in some doubt; see the notes after the results.", "values": {"mean_charges_e": {"Fe": 0.79, "Rh": -0.37, "Al": 2.05}, "charges_of_unlike_sites_e": {"Rh1": -0.26, "Rh2": -0.71, "Rh3": -0.26, "Rh4": -0.26, "Rh5": -0.47}, "mean_basin_volumes_Å3": {"Fe": 9.9, "Rh": 15.1, "Al": 5.3}}, "structure": {"cell": {"a": 3.784, "c": 15.106}, "sites": [["Fe", "1a", 0, 0, 0], ["Fe", "2g", 0, 0, 0.2506], ["Rh", "1c", 0.5, 0.5, 0], ["Rh", "1d", 0.5, 0.5, 0.5], ["Rh", "2h", 0.5, 0.5, 0.249], ["Rh", "4i", 0, 0.5, 0.1247], ["Rh", "4i", 0, 0.5, 0.3736], ["Al", "1b", 0, 0, 0.5]], "relaxed_in": "r²SCAN", "starting_structure": "a calculated one from the Alexandria database"}, "ground_state": {"method": "r²SCAN", "program": "our DFT code", "energy_above_hull_meV_per_atom": 44, "magnetic_order": "ferrimagnetic", "kind_of_order_is_decided_in_this_method": false}, "notes_on_the_results": {"notes": ["The remaining notes are on the crystal's structure and ground state.", "The magnetic order is undecided, since the lowest states are too close to rank with confidence.", "In its magnetic order, a distortion shifts atoms by up to 0.01 Å, which is averaged out in the structure that is given."]}, "run_times": {"this_property": ["Our DFT code, r²SCAN single point with Bader charges (16 atoms, 1,296 k-points, spin-polarised): 6.5 min on 16 vCPUs (Intel Xeon)."]}}